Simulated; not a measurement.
{"formula": "La5RhSn2", "space_group": "Pbam", "property": "orbital make-up of the electronic states", "method": {"name": "r²SCAN, with Löwdin's projections of the states", "program": "our DFT code", "known_error": "In our tests on 61 crystals, our DFT code and VASP agreed within 0.05 eV on a centre and 1 point on a share nine times in ten, but another choice of orbitals often changes a share by 10 to 60% of itself, and typically moves a centre by 0.1 eV, or by 0.3 for an early metal's d and 0.7 for a metal's p."}, "notes": ["Our DFT code projects the states on free atoms' orbitals, made orthogonal by Löwdin's method, and our own script averages over energy, so counts and shares are approximate.", "A shell's centre is the mean energy of the middle 80% of its filled states, over all its element's atoms, and its marks are the means around their 10% and 90% points. Its count includes its share of the bonds, so a formally empty shell has one too.", "Energies are from the Fermi level, and states are counted down to −12 eV, or −17 for La 5d, Sn 5s and Sn 5p. A shell may have gaps between its marks, so its centre is a mean and needn't be a level. Weight in a distant band can pull a mark far out, and the centre too.", "Densities of states are of both spins, and are converged to about 5%, except beside narrow peaks and in dips. Those at the Fermi level are averaged over about 0.1 eV, so beside a steep edge they take in its tail.", "The rest of the states lies in shells that aren't named, such as most elements' outer s, or in no orbital, as between the atoms. Most metals' empty p shells aren't projected on, so their neighbours' counts and shares take in part of that weight.", "The d shell of La is wide enough to take in part of the neighbours' states, so its weight in the filled states and at the Fermi level can be too high.", "The f shell of La is empty in the free atom, so its count is mixed in from other states, and its weight in the filled states and at the Fermi level depends much on the projection.", "These states are calculated without spin–orbit coupling, which would split Sn 5p."], "values": {"filled_shells": {"La 5d": {"electrons_per_atom": 2.1, "centre_eV": -1.65, "lower_mark_eV": -4.2, "upper_mark_eV": -0.2}, "La 4f": {"electrons_per_atom": 0.1, "centre_eV": -1.53, "lower_mark_eV": -3.3, "upper_mark_eV": -0.2}, "Rh 4d": {"electrons_per_atom": 8.2, "centre_eV": -2.87, "lower_mark_eV": -3.2, "upper_mark_eV": -2.3}, "Sn 5s": {"electrons_per_atom": 1.4, "centre_eV": -6.98, "lower_mark_eV": -7.3, "upper_mark_eV": -6.3}, "Sn 5p": {"electrons_per_atom": 3.0, "centre_eV": -1.6, "lower_mark_eV": -2.6, "upper_mark_eV": -0.8}}, "states_at_the_fermi_level_per_eV_per_atom": 0.87, "mean_states_per_eV_per_atom_in_ranges_from_the_fermi_level": {"−1.5 to 0 eV": 0.8, "−0.3 to 0 eV": 0.82, "0 to 0.3 eV": 0.97, "0 to 1.5 eV": 1.17}, "shares_at_the_fermi_level_percent": {"La 5d": 71, "Sn 5p": 7, "La 4f": 6, "Rh 4d": 2, "the rest": 13}, "states_at_the_fermi_level_per_eV_per_atom_of_its_element": {"La 5d": 0.99, "La 4f": 0.09, "Rh 4d": 0.15, "Sn 5s": 0.013, "Sn 5p": 0.25}}, "structure": {"cell": {"a": 8.382, "b": 12.638, "c": 4.858}, "sites": [["La", "2a", 0, 0, 0], ["La", "4g", 0.1257, 0.3029, 0], ["La", "4h", 0.1957, 0.5672, 0.5], ["Rh", "2c", 0, 0.5, 0], ["Sn", "4h", 0.0855, 0.8289, 0.5]], "relaxed_in": "r²SCAN", "starting_structure": "a calculated one from the Alexandria database"}, "ground_state": {"method": "r²SCAN", "program": "our DFT code", "energy_above_hull_meV_per_atom": 0, "magnetic_order": "none"}, "notes_on_the_results": {"notes": ["Within 1.5 eV of the Fermi level the density of states, per eV and atom and averaged over about 0.1 eV, is highest (1.72) at the upper end of that range. Within 1.5 eV of the Fermi level it is lowest (0.47) at −0.50 eV."]}, "run_times": {"this_property": ["Our DFT code, r²SCAN single point with density of states (16 atoms, 105 k-points, 672-point k-mesh for the density of states): 90 s on 16 vCPUs (AMD EPYC)."]}}